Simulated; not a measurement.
{"formula": "AgMnVO4", "space_group": "Pnma", "property": "band gap", "method": {"name": "HSE06, without phonons or spin–orbit coupling", "program": "dft", "known_error": "In our tests on 44 magnetic insulators of 3d metals, HSE06 missed the measured gap, mostly an edge of absorption, by 0.7 eV on average, and was usually too wide."}, "notes": ["Whether the gap is direct is judged in the zone of the magnetic cell, which is twice as large as the crystal's primitive cell and folds its bands.", "Excitations within a partly filled d shell can absorb light far below this gap.", "The remaining notes are on the crystal's structure and ground state.", "r²SCAN+U can choose the wrong magnetic order, or give one to a crystal that really has none."], "values": {"band_gap_eV": 3.16, "gap_type": "indirect", "least_direct_gap_eV": 3.31, "sizes_of_the_largest_moments_within_atomic_spheres_μB": {"Mn": 4.17}}, "structure": {"cell": {"a": 9.572, "b": 6.827, "c": 5.363}, "sites": [["Ag", "4c", 0.15, 0.25, 0.4983], ["Mn", "4a", 0, 0, 0], ["V", "4c", 0.3219, 0.25, 0.0198], ["O", "4c", 0.1383, 0.25, 0.0575], ["O", "4c", 0.3814, 0.25, 0.713], ["O", "8d", 0.1153, 0.552, 0.6757]], "relaxed_in": "r²SCAN+U (U = 1.7 eV on Mn and 1 eV on V)", "starting_structure": "a calculated one from the Materials Project"}, "ground_state": {"method": "r²SCAN+U", "program": "dft", "energy_above_hull_meV_per_atom": 11, "band_gap_eV": 2.2, "magnetic_order": "antiferromagnetic"}, "run_times": {"this_property": ["HSE06 single point with band energies (56 atoms, 8 k-points, bands at 5 k-points, spin-polarised): 4.2 min on 32 vCPUs (AMD EPYC)."]}}